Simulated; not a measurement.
{"what": "the Si 2p and O 1s XPS lines at a defect", "defect": "a vacancy of Si", "place": "0.9 Å into the Si from interface 1, Si(111) under SiO₂", "stack": "SiO₂ on Si(111)", "model": "The clean cell has 273 atoms and is 11.5 × 13.3 Å in the plane. It repeats 18 Å of Si and 12 Å of amorphous SiO₂, with no vacuum. In the plane the Si has r²SCAN's lattice constant (a = 5.444 Å). The film is one small, fully bonded network of about 2.3 g/cm³, which stands in for the glass. The channel's atoms with one, two and three bonds to O number 10, 1 and 0 at interface 1, and 10, 0 and 0 at interface 2. The cell is one of 48 networks that were annealed by switching bonds under a model of springs, with six H atoms on chosen sorts of site. The learned potential PET-MAD relaxed the lowest, and r²SCAN chose among eight for a low energy, a clean gap, a small field in the channel and a usual density. The cell was aged until 47 anneals and pushes with PET-MAD proposed nothing that r²SCAN put 0.01 eV lower. r²SCAN then relaxed its atoms and its period. A real interface has many local structures, and this is only one.", "method": "XPS binding energies by ΔSCF in VASP 6.6.1, with plane waves to 420 eV and PAW potentials, in the screened hybrid HSE06, the meta-GGA r²SCAN and the GGA PBEsol, each self-consistent. A binding energy is the total energy with one core electron taken from one atom, less the ground state's, with the atoms held. The valence electrons relax about the hole. The hole is spherical and has no spin, and the other core electrons are frozen, so there are no multiplets, spin–orbit splittings, satellites or widths. The structures were relaxed beforehand in our DFT code's HSE06. The runs have the one k-point (¼, ¼, ¼). The electron leaves the cell, and the hole's periodic images are removed by this study's own solution of Komsa and Pasquarello's model, with the layers' calculated optical permittivities. That leaves a lone hole at its nearest interface, with the thick layer on each side going on for ever, and with any layer of under 8.5 Å between them as it is. No layer has free carriers. The defect has the lowest form that a search found near its site, from starts that were built by rule or proposed by learned potentials. It's named as it was built, and its bonds show what it became. Only a few of the added and near atoms have a hole. Most near ones were picked for a bond to an added atom or for the largest change of their potential in our DFT code, so they aren't typical. Each charge has the spin that a search for lower electronic states found in our DFT code, and keeps it with the hole. Of the charges that stayed at the defect, those given are up to three that HSE06 has lowest as the Fermi level crosses the gap of Si, with the one at its top, and the neutral one of a bare O vacancy. None under −4 was tried, and those over +4 only for some impurities and added protons. The defect's own images are removed by that model too, with static permittivities, and its cell is lined up with the clean stack at the far atoms. The PAW files are H, O and Si_GW. VASP's warning from BRMIX comes once, as a charged cell's run starts from neutral atoms' densities, and is harmless there. Where mixing didn't settle, a run went on by direct minimisation, and any error from FEXCP is that first try's.", "known_errors": "Against measurements, this study's HSE06 values (r²SCAN's at metals) were off on average by 0.32 eV (28.4%) in 55 shifts of atoms at interfaces or defects (with the right sign in 50 of the 51 of 0.3 eV or more), 0.33 eV (12.1%) in 16 shifts between layers (with the right sign in 16 of the 16 of 0.3 eV or more) and 0.42 eV (42% of a typical shift of 1 eV) in 38 lines counted from another element's or from a metal's Fermi level. Our marks are 25% with nine right signs in ten for each of the first two groups, and 0.5 eV for the third. By those, the first misses. Without GeO₂'s values, whose miss led us to change Ge's PAW file, the first group was 0.29 eV (26.6%) off, and the first misses. 49 more measured values have no calculated one. A measured peak's assignment to a bonding is itself often inferred, and some were measured on another shell, as Ga's and Ge's 3d. Of the shifts in the first two groups, Si's 36 were 0.20 eV (10.8%) off; O's 12 were 0.50 eV (32.1%) off. As a test of the frozen core, HSE06's shifts between gas molecules were set against all-electron ΔSCF in PySCF: Si 2p was, on average over 5 shifts, 0.26 eV (12%) too large; O 1s was, on average over 15 shifts, 0.02 eV (1%) off. In r²SCAN, a cell of twice the area moved six shifts in three clean stacks by up to 0.04 eV (4% of a shift of 1 eV), and a 4 × 4 mesh of k-points by up to 0.01. A shift between two layers includes this model's interface dipole. Its error can only be judged from the band offsets, which have the functional's own error too. In our DFT code's HSE06 its barrier for holes from Si into amorphous SiO₂, as a mean over its interfaces, is 0.90 eV (20%) under the median of 4 laboratories' measurements. Over this study's defects the size checks average 0.02, 0.03 and 0.07 eV at charges 0, ±1 and ±2 (about 9, 3 and 6% of the initial-state changes), though far-reaching forms have none. At ±3 and ±4, where few have one, the correction for the defect's images averages 0.4 eV (25%). No higher charge has one, so those are the least sure. ", "notes": ["With the defect in charge −1, the carrier's largest share is on Si121, to which the missing atom wasn't bonded.", "An unpaired electron splits the lines of the atoms that it lies on, and the values are of the mean.", "No value is given where the ground state's electrons don't lie as in the state that was relaxed. That is so in PBEsol for Si127 in charge 0, O217 in charge 0 and Si119 in charge 0."], "conventions": "A shift is positive where the binding energy is higher, and counts from a layer's mean line in the clean stack: Si 2p from that of the Si and O 1s from that of the amorphous SiO₂. A mean line is that of the layer's regular inner atoms, with their mean initial state and the mean screening of up to three of them. A shift's initial-state part is that of the core's Kohn–Sham level in the ground state, and its final-state part is the rest, which comes from how the hole is screened. Each binding energy is calculated as a difference from the same line in a gas, and put on an absolute scale by the measured Si 2p at 107.3 eV in SiH₄ (as given in Ozaki, arXiv:1607.05544, 2016) and O 1s at 539.9 eV in H₂O (as given in Huang, J. Chem. Theory Comput., 20, 7990, 2024). A shift uses no measured value. The valence edge of Si is its bulk's, at the layer's middle in the clean stack, in each functional's own bands, and a crystal's includes spin–orbit coupling. Its distance from this cell's last filled level is our DFT code's, with r²SCAN's for PBEsol. A measurement from the Fermi level is higher by that level's height over the edge. An IAO charge is an atom's charge in our DFT code's intrinsic atomic orbitals, in HSE06, without the hole. Atoms keep their numbers in the clean stack. A depth counts from the plane that divides two layers, which an interface's own atoms can lie on either side of. Both interfaces are Si(111) under SiO₂. Added atoms follow the last. A change is an atom's binding energy with the defect, less its own in the clean stack. Places in Å count from the defect's centre, with z across the layers. A size check is what a cell of twice the area, relaxed again, would add to a line's initial-state part, going by the potential at that atom in our DFT code's HSE06. The values don't include it.", "mean_lines_of_the_clean_stack": [{"line": "Si 2p", "layer": "Si", "inner_atoms": 96, "of_which_a_hole_counts_in_the_mean": 1, "shift_eV": "the zero", "Si 2p binding energy from the valence edge of Si, eV": {"HSE06": 99.15, "r²SCAN": 99.3, "PBEsol": 99.62}, "standard_deviation_of_their_initial_state_shifts_in_PBEsol_eV": 0.06, "slope_of_the_layer's_initial_state_shifts_along_z_in_PBEsol_eV_per_nm": 0.0, "part of the line that is screening by the other layers, in the continuum model, eV": 0.03}, {"line": "Si 2p", "layer": "amorphous SiO₂", "inner_atoms": 20, "of_which_a_hole_counts_in_the_mean": 3, "shift_eV": {"HSE06": 3.85, "r²SCAN": 3.96, "PBEsol": 3.58}, "Si 2p binding energy from the valence edge of Si, eV": {"HSE06": 103.0, "r²SCAN": 103.26, "PBEsol": 103.21}, "standard_deviation_of_their_initial_state_shifts_in_PBEsol_eV": 0.15, "slope_of_the_layer's_initial_state_shifts_along_z_in_PBEsol_eV_per_nm": 0.16, "part of the line that is screening by the other layers, in the continuum model, eV": -0.21}, {"line": "O 1s", "layer": "amorphous SiO₂", "inner_atoms": 45, "of_which_a_hole_counts_in_the_mean": 3, "shift_eV": "the zero", "O 1s binding energy from the valence edge of Si, eV": {"HSE06": 532.16, "r²SCAN": 532.48, "PBEsol": 532.66}, "standard_deviation_of_their_initial_state_shifts_in_PBEsol_eV": 0.13, "slope_of_the_layer's_initial_state_shifts_along_z_in_PBEsol_eV_per_nm": 0.16, "part of the line that is screening by the other layers, in the continuum model, eV": -0.2}], "the_same_atoms_in_the_clean_stack": [{"atom": "Si127", "place": "1.6 Å into the Si from interface 1", "bonds_angstrom": {"Si136": 2.37, "Si140": 2.374, "Si138": 2.385, "Si115": 2.39}, "iao_charge": -0.14, "Si 2p shift, eV": {"HSE06": -0.1, "r²SCAN": -0.11, "PBEsol": -0.11}, "parts_of_PBEsol's_shift_eV": {"initial_state": -0.19, "final_state": 0.08}}, {"atom": "O217", "place": "0.7 Å into the amorphous SiO₂ from interface 1", "bonds_angstrom": {"Si178": 1.629, "Si138": 1.658}, "bond_angles_degrees": [152], "iao_charge": -0.9, "O 1s shift, eV": {"HSE06": -0.96, "r²SCAN": -0.95, "PBEsol": -0.98}, "parts_of_PBEsol's_shift_eV": {"initial_state": 0.17, "final_state": -1.15}}, {"atom": "Si119", "place": "4.2 Å into the Si from interface 1", "bonds_angstrom": {"Si131": 2.313, "Si105": 2.338, "Si98": 2.341, "Si100": 2.357}, "iao_charge": 0.0, "Si 2p shift, eV": {"HSE06": -0.03, "r²SCAN": -0.03, "PBEsol": -0.03}, "parts_of_PBEsol's_shift_eV": {"initial_state": -0.08, "final_state": 0.05}}], "with_the_defect": [{"charge": "0", "net_spin_moment_mu_B": 0, "hirshfeld_spins_in_dft's_HSE06": {"Si121": 0.45, "Si123": -0.46}, "Fermi levels at which our DFT code's HSE06 has it lowest of the charges that stayed at the defect, in eV over the valence edge of Si where that layer comes nearest, in a gap of 1.13 eV": [0.0, 0.94], "place": "0.9 Å into the Si from interface 1", "new_bonds_angstrom": {"Si126–Si131": 2.53, "Si127–Si134": 2.42, "Si134–O217": 1.63}, "broken_bonds_angstrom": {"Si121–Si134": 3.83, "Si123–Si134": 5.47}, "atoms_with_a_hole": [{"atom": "Si127", "which": "2.4 Å from the defect's centre", "place": "1.5 Å into the Si from interface 1", "bonds_angstrom": {"Si136": 2.359, "Si140": 2.376, "Si115": 2.417, "Si134": 2.422}, "iao_charge": -0.2, "Si 2p shift, eV": {"HSE06": -0.12, "r²SCAN": -0.14}, "change_eV": {"HSE06": -0.02, "r²SCAN": -0.03}, "size_check_eV": 0.02}, {"atom": "O217", "which": "1.9 Å from the defect's centre", "place": "1.0 Å into the amorphous SiO₂ from interface 1", "bonds_angstrom": {"Si178": 1.622, "Si134": 1.635}, "bond_angles_degrees": [154], "iao_charge": -0.91, "O 1s shift, eV": {"HSE06": -0.82, "r²SCAN": -0.83}, "change_eV": {"HSE06": 0.14, "r²SCAN": 0.13}, "size_check_eV": 0.01}, {"atom": "Si119", "which": "4.0 Å from the defect's centre", "place": "4.2 Å into the Si from interface 1", "bonds_angstrom": {"Si131": 2.312, "Si105": 2.331, "Si100": 2.344, "Si98": 2.347}, "iao_charge": -0.01, "Si 2p shift, eV": {"HSE06": -0.19, "r²SCAN": -0.19}, "change_eV": {"HSE06": -0.17, "r²SCAN": -0.16}, "size_check_eV": -0.01}], "near_atoms_angstrom": {"Si134": [1.08, -0.47, 0.62], "Si126": [1.04, 1.21, -0.95], "O217": [0.21, 0.13, 1.87], "Si131": [-1.49, 1.14, -1.08], "Si127": [0.15, -2.34, -0.62], "O244": [2.53, -0.91, 1.29], "Si178": [-0.02, 1.13, 3.12], "Si137": [-3.41, 0.01, -0.15], "O273": [-3.27, 0.22, 1.49], "Si135": [1.78, 3.28, -0.06], "Si115": [0.01, -2.25, -3.03], "Si114": [1.8, 1.04, -3.18], "Si139": [-2.13, 3.16, -0.1], "O208": [-1.62, 1.31, 3.26], "Si140": [-1.91, -3.37, -0.05], "O199": [0.76, 2.54, 2.93], "Si119": [-1.94, 1.09, -3.35]}}, {"charge": "−1", "net_spin_moment_mu_B": 1, "hirshfeld_spins_in_dft's_HSE06": {"Si121": 0.43}, "Fermi levels at which our DFT code's HSE06 has it lowest of the charges that stayed at the defect, in eV over the valence edge of Si where that layer comes nearest, in a gap of 1.13 eV": [0.95, 1.13], "place": "0.9 Å into the Si from interface 1", "new_bonds_angstrom": {"Si126–Si131": 2.54, "Si127–Si134": 2.42, "Si134–O217": 1.64}, "broken_bonds_angstrom": {"Si121–Si134": 3.78, "Si123–Si134": 5.17}, "atoms_with_a_hole": [{"atom": "Si127", "which": "2.4 Å from the defect's centre", "place": "1.5 Å into the Si from interface 1", "bonds_angstrom": {"Si136": 2.361, "Si140": 2.378, "Si115": 2.416, "Si134": 2.421}, "iao_charge": -0.19, "Si 2p shift, eV": {"HSE06": -0.5, "r²SCAN": -0.51, "PBEsol": -0.47}, "parts_of_PBEsol's_shift_eV": {"initial_state": -0.52, "final_state": 0.05}, "change_eV": {"HSE06": -0.4, "r²SCAN": -0.4, "PBEsol": -0.35}, "parts_of_PBEsol's_change_eV": {"initial_state": -0.33, "final_state": -0.02}, "size_check_eV": 0.06}, {"atom": "O217", "which": "1.9 Å from the defect's centre", "place": "1.0 Å into the amorphous SiO₂ from interface 1", "bonds_angstrom": {"Si178": 1.617, "Si134": 1.639}, "bond_angles_degrees": [153], "iao_charge": -0.91, "O 1s shift, eV": {"HSE06": -1.2, "r²SCAN": -1.19, "PBEsol": -1.17}, "parts_of_PBEsol's_shift_eV": {"initial_state": -0.19, "final_state": -0.98}, "change_eV": {"HSE06": -0.24, "r²SCAN": -0.24, "PBEsol": -0.2}, "parts_of_PBEsol's_change_eV": {"initial_state": -0.36, "final_state": 0.16}, "size_check_eV": 0.07}, {"atom": "Si119", "which": "4.0 Å from the defect's centre", "place": "4.2 Å into the Si from interface 1", "bonds_angstrom": {"Si131": 2.312, "Si105": 2.331, "Si100": 2.345, "Si98": 2.348}, "iao_charge": -0.01, "Si 2p shift, eV": {"HSE06": -0.57, "r²SCAN": -0.55, "PBEsol": -0.49}, "parts_of_PBEsol's_shift_eV": {"initial_state": -0.52, "final_state": 0.03}, "change_eV": {"HSE06": -0.54, "r²SCAN": -0.52, "PBEsol": -0.46}, "parts_of_PBEsol's_change_eV": {"initial_state": -0.44, "final_state": -0.02}, "size_check_eV": 0.12}], "near_atoms_angstrom": {"Si134": [1.07, -0.46, 0.61], "Si126": [1.03, 1.22, -0.95], "O217": [0.19, 0.12, 1.86], "Si131": [-1.51, 1.12, -1.06], "Si127": [0.16, -2.34, -0.62], "O244": [2.51, -0.89, 1.32], "Si178": [-0.04, 1.12, 3.11], "Si137": [-3.51, 0.05, -0.17], "O273": [-3.29, 0.23, 1.47], "Si135": [1.8, 3.28, -0.08], "Si115": [0.01, -2.24, -3.03], "Si114": [1.81, 1.04, -3.17], "Si139": [-2.13, 3.16, -0.12], "Si140": [-1.91, -3.35, -0.06], "O208": [-1.63, 1.3, 3.26], "O199": [0.74, 2.54, 2.92], "Si119": [-1.95, 1.1, -3.33]}, "PBEsol's initial-state changes of the near atoms' lines, with no hole, eV": {"Si134 2p": 0.11, "Si126 2p": -0.09, "O217 1s": -0.36, "Si131 2p": -0.17, "Si127 2p": -0.33, "O244 1s": -0.28, "Si178 2p": -0.32, "Si137 2p": -0.3, "O273 1s": -0.41, "Si135 2p": -0.26, "Si115 2p": -0.22, "Si114 2p": -0.23, "Si139 2p": -0.41, "Si140 2p": -0.34, "O208 1s": -0.32, "O199 1s": -0.26, "Si119 2p": -0.44}}], "agreement_of_the_functionals_on_the_changes": {"margin": 0.1, "all methods": {"on_each_atom's_sign": {"agree": 5, "disagree": 0, "too_close_to_tell": 1}, "on_each_pair's_order": {"agree": 14, "disagree": 0, "too_close_to_tell": 1}}, "r²SCAN against HSE06": {"on_each_atom's_sign": {"agree": 5, "disagree": 0, "too_close_to_tell": 1}, "on_each_pair's_order": {"agree": 14, "disagree": 0, "too_close_to_tell": 1}, "mean_difference": 0.00167, "mean_absolute_difference_as_percent_of_the_mean_size": 3.3, "mean_absolute_difference_in_changes_between_atoms_as_percent_of_their_mean_size": 4.6}, "PBEsol against HSE06": {"on_each_atom's_sign": {"agree": 3, "disagree": 0}, "on_each_pair's_order": {"agree": 3, "disagree": 0}, "mean_difference": 0.0567, "mean_absolute_difference_as_percent_of_the_mean_size": 14.4, "mean_absolute_difference_in_changes_between_atoms_as_percent_of_their_mean_size": 13.3}}, "median minutes for one hole on 32 CPUs, with each functional starting from the last one's orbitals": {"PBEsol": 6.3, "r²SCAN": 7.1, "HSE06": 25.8}, "run_times": ["single points of the ground state in VASP, in PBEsol, then r²SCAN, then HSE06, 3 runs (272 to 273 atoms): 3,846 to 7,191 s each on 32 vCPUs (AMD EPYC, Intel Xeon).", "single points with a core hole in VASP, in PBEsol, then r²SCAN, then HSE06, 16 runs (272 to 273 atoms): 1,648 to 4,620 s each on 32 vCPUs (AMD EPYC, Intel Xeon)."]}